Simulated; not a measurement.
{"material": "amorphous Sn₅₅In₃₉W₆ oxide", "nominal_atomic_percent": {"In": 13.61, "O": 65.1, "Sn": 19.2, "W": 2.09}, "how_its_cells_were_made": "The learned potential PET-MAD-S 1.6 cooled 6 melts of about 102 atoms (starting temperature 3500 to 3800 K) at 76 to 84 K/ps, with its pressure corrected to DFT's, to 45% of their starting temperature, and then to 300 K in a few ps. VASP, in r²SCAN+rVV10 without spin, then relaxed each glass's atoms and volume at 0 K. Springs kept the hot anions from pairing. So fast a quench leaves more disorder than a real glass has, and the composition may really crystallise or unmix.", "cell": "Number 4 of 6. One cell's values scatter about the glass's.", "atoms_in_the_cell": {"In": 14, "O": 65, "Sn": 19, "W": 2}, "structure": {"method": "A learned potential's quench, last relaxed in r²SCAN+rVV10 by our DFT code.", "cubic_cell_side_angstrom": 10.953, "positions_angstrom": {"In": [[3.18, 3.32, 1.03], [10.11, 10.81, 2.46], [6.51, 7.38, 0.89], [10.95, 3.35, 2.15], [4.25, 8.55, 8.98], [9.69, 6.69, 5.95], [0.86, 1.59, 4.77], [0.81, 9.07, 4.88], [5.56, 0.06, 10.39], [4.28, 5.21, 6.66], [7.57, 4.58, 6.66], [0.87, 9.24, 10.22], [8.47, 1.61, 4.76], [2.48, 10.69, 1.99]], "O": [[0.24, 10.79, 6.01], [5.98, 8.53, 7.59], [9.1, 4.8, 5.28], [1.81, 1.78, 1.6], [5.47, 8.83, 10.63], [1.89, 5.35, 6.13], [2.76, 2.09, 10.06], [4.19, 3.72, 5.13], [7.92, 3.51, 8.46], [4.3, 0.43, 1.13], [9.93, 8.84, 3.21], [1.24, 4.01, 0.47], [4.82, 7.06, 2.23], [10.8, 7.48, 9.88], [2.7, 8.6, 5.83], [0.31, 10.66, 0.73], [4.07, 10.78, 8.92], [8.4, 8.48, 5.97], [7.78, 2.92, 3.18], [7.9, 10.95, 6.54], [2.18, 8.66, 8.76], [8.68, 7.4, 0.72], [3.42, 3.71, 7.98], [8.27, 6.94, 3.56], [0.2, 7.94, 6.61], [5.05, 3.74, 0.24], [7.62, 3.37, 10.93], [2.46, 9.0, 0.72], [6.88, 9.1, 2.17], [2.99, 1.39, 4.18], [4.51, 1.31, 6.46], [3.99, 6.24, 4.79], [0.21, 2.88, 8.85], [5.85, 0.98, 4.0], [5.91, 4.95, 7.81], [1.12, 3.7, 3.92], [7.04, 2.53, 6.09], [9.88, 5.05, 10.24], [6.6, 5.06, 2.07], [6.42, 5.14, 4.77], [9.12, 1.29, 8.77], [2.86, 6.29, 10.69], [0.75, 0.18, 9.14], [10.24, 1.75, 3.34], [6.91, 6.12, 10.12], [4.83, 3.07, 2.8], [6.78, 0.93, 1.12], [1.71, 1.99, 6.9], [8.57, 8.65, 8.77], [1.12, 5.63, 8.48], [0.77, 6.68, 1.42], [0.06, 6.63, 4.19], [1.07, 10.61, 3.51], [3.04, 5.11, 2.48], [4.02, 9.84, 3.22], [9.62, 4.98, 2.29], [2.35, 7.62, 3.41], [8.28, 10.81, 3.65], [5.66, 2.17, 8.97], [10.05, 2.23, 6.1], [8.78, 6.09, 7.74], [3.79, 6.85, 7.77], [10.15, 2.2, 0.45], [5.97, 8.76, 4.82], [6.89, 10.72, 8.75]], "Sn": [[0.95, 1.51, 10.68], [5.7, 10.68, 2.43], [3.7, 1.69, 8.32], [8.87, 6.74, 9.67], [0.89, 5.77, 10.5], [4.96, 5.16, 3.32], [1.9, 7.29, 7.36], [4.11, 8.26, 4.44], [8.05, 4.89, 3.56], [10.78, 1.03, 7.56], [6.52, 2.92, 1.58], [7.31, 1.54, 7.83], [9.96, 7.0, 2.31], [1.79, 5.59, 4.1], [6.23, 4.22, 9.63], [7.81, 8.87, 4.01], [2.88, 7.2, 1.48], [9.34, 3.15, 9.85], [1.47, 3.89, 7.58]], "W": [[4.52, 1.97, 4.78], [7.53, 9.33, 7.5]]}}, "density": {"method": "The volume that VASP's r²SCAN+rVV10 gave after the learned potential's quench.", "known_error": "It was 4% from the measured density (root mean square) in 45 oxide glasses and dense films.", "g_per_cm3": 6.66}, "thermal_conductivity": {"method": "Calculated by the harmonic theory of Allen and Feldman, in r²SCAN+rVV10 without spin, by our plane-wave PAW DFT code. That relaxed the cell's atoms again at its volume, to 0.003 eV/Å, and found its force constants by perturbation theory, at 500 eV and Γ. They were interpolated to 4×4×4 wavevectors, with the long-ranged forces of the Born charges. A mode's diffusivity sums its couplings to the others by the heat flux, and we gave that sum's delta function a Gaussian's standard deviation of 1.1 meV, which is four spacings of the lower half of the modes. The modes have Bose–Einstein statistics, and the structure is frozen at every temperature. Anharmonicity, the long free paths of sound waves, any electrons' heat and a film's interfaces are left out.", "known_error": "It usually reads low, and it failed its check on films. For about 55 bulk oxide glasses at room temperature, it gave a median 0.8 of the measured value, and 0.65 to 1.1 for eight in ten. About a quarter of those were measured as diffusivities, which we multiplied by our own heat capacities. For 19 oxide and nitride films the median was 0.8 too, but that range was 0.5 to 1.6, and it predicted the changes between one laboratory's films no better than assuming none. In–Zn and In–Ga–Zn oxides read 0.45 to 0.75, and no oxide of Hf or Zr could be checked. Other temperatures are nearly unchecked, and the cold values can be much lower still, as Si₃N₄'s was at 100 K.", "at_300_k_w_per_m_k": 0.745, "along_x_y_and_z_at_300_k_w_per_m_k": [0.745, 0.727, 0.763], "by_temperature_w_per_m_k": {"100 K": 0.409, "150 K": 0.54, "200 K": 0.633, "250 K": 0.699, "300 K": 0.745, "400 K": 0.802, "500 K": 0.833, "600 K": 0.852}}, "dielectric_response": {"method": "Perturbation theory in r²SCAN+rVV10 by our DFT code, on a shifted 2×2×2 mesh, with the ions' part from the harmonic modes at Γ. One soft mode can dominate that part in a cell.", "known_error": "These weren't themselves checked against measurements. In 356 oxide cells both constants were a median 2% above those of a method in VASP, whose static constant erred by about 25% against measured oxides. That one was 1.6 to 1.8 times too high for five of nine films with much La or Zr, and only 0.4 to 0.6 of the four highest measured constants, those of Nb₂O₅, SrTa₂O₆, LaLuO₃ and a bismuth borate.", "electronic_dielectric_constant": 4.25, "static_dielectric_constant": 16.6, "mean_born_charges_e": {"In": 3.42, "O": -2.09, "Sn": 4.06, "W": 5.34}}, "run_times": ["r²SCAN+rVV10 relaxation, perturbation theory with a field and Allen–Feldman sums in our DFT code (100 atoms): 619 s on 16 vCPUs (AMD EPYC)."]}